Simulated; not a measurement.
{"material": "amorphous Ti₀.₉La₀.₁O₁.₉₅ on GaN", "family": "amorphous insulators on GaN and silicon carbide", "design": {"channel": "GaN", "host": "Ti", "guest": "La", "share": 0.1, "nitrogen": 0}, "what": "one cell of amorphous Ti₀.₉La₀.₁O₁.₉₅", "formula": "La4Ti31O68", "method": "Quenched from the melt with the learned potential PET-MAD, which also gave the vibrations, and relaxed with its cell in r²SCAN (our DFT code). The gap with vibrations is from one snapshot, so its difference from the gap at rest is noisy. A gap is at Γ. It passes over one filled level for every 20 anions, and up to as many empty ones that are spread over fewer than ten atoms. The number of empty levels that are passed over is 0 in r²SCAN, 0 in HSE06, and in dielectric-dependent PBE0 0 at rest and 3 in the snapshot. So those four gaps may not all end on the same level. With no empty level passed over in each, and the same filled ones, the gaps would be 3.32, 4.50, 4.92 and 4.63 eV. Our DFT code is version 0.2.0, and VASP is version 6.6.1, in our patched build r10. PET-MAD gives forces in two ways, as the gradient of its energy and by a quicker direct prediction, which needn't agree with it. This cell was quenched with the gradient, and the glasses in the method's own check against measurements with the direct forces. The optical permittivity is from r²SCAN in VASP.", "check_against_measurements": {"summary": "Barriers for holes were compared with 18 photoemission values from three groups, mostly of simple oxides on GaN. A change of insulator within one group's values was 0.63 eV off, against 1.03 eV for predicting no change, but among the metal oxides alone it was hardly better than predicting no change. Barriers for electrons failed the same check (1.6 eV off, no better than no change), and oxynitrides, the interface's own dipole and the other properties are unchecked.", "properties": {"barrier for holes": {"bar": "missed, with an error in a change of 0.63 eV, where 0.5 was allowed and predicting no change gives 1.03", "least_change_taken_as_resolved": "0.65 eV"}}, "failed": {"barrier for electrons": "an error in a change of 1.63 eV, against a bar of 0.50 and 1.60 for predicting no change"}}, "known_limit": "Against 12 measured cases on GaN and SiC, ten of this method's conduction edges were within about 0.8 eV, as often high as low. MgO's was about 3 eV too low, and that of an oxide of Al and Ti 1.5 eV too high. So a change in the barrier for electrons between insulators was no better than predicting none.", "caveats": ["By our own rule, a cell is partly crystallised if its cations' strongest Bragg peak is over half a perfect crystal's. Glassy ones have 0.15 to 0.4 of it, and some lie between.", "The hybrid's gaps of these glasses can miss those of real films by about 2 eV either way. Silica's is 9.9 eV against a measured 8.9 (Afanas'ev and Stesmans, 2000), and MgO's barriers on GaN are 2.3 eV for holes and 0.1 for electrons, against a measured 1.2 and 2.8 (Supardan and colleagues, 2019)."], "quench_ps": 14.7, "partly_crystallised": false, "density_g_cm3": 3.823, "optical_permittivity_zz": 4.682, "gap_ev": {"r2scan": 3.317, "hse06": 4.505, "dielectric_dependent_pbe0": 4.921, "dielectric_dependent_pbe0_with_vibrations": 4.823}, "cations": {"La": {"anions_around": 7.5, "median_bond_angstrom": 2.538}, "Ti": {"anions_around": 5.258, "median_bond_angstrom": 1.914}}, "largest_force_left_ev_angstrom": 0.033, "structure_from_learned_potential": {"lattice_angstrom": [[11.057, 0.0, 0.0], [0.0, 11.057, 0.0], [0.0, 0.0, 11.057]], "sites_fractional": [["O", 0.6238, 0.6087, 0.2847], ["Ti", 0.0302, 0.0018, 0.3965], ["Ti", 0.7148, 0.6548, 0.66], ["Ti", 0.3237, 0.13, 0.7985], ["O", 0.7369, 0.4101, 0.3294], ["O", 0.0931, 0.3184, 0.0265], ["O", 0.433, 0.0885, 0.94], ["Ti", 0.2097, 0.5875, 0.2859], ["Ti", 0.3137, 0.9645, 0.5153], ["Ti", 0.8304, 0.9579, 0.7977], ["O", 0.8979, 0.765, 0.1681], ["O", 0.1682, 0.1272, 0.3274], ["Ti", 0.0802, 0.4425, 0.5305], ["Ti", 0.4339, 0.7775, 0.6721], ["O", 0.8475, 0.5517, 0.1015], ["O", 0.8561, 0.0296, 0.6458], ["O", 0.9, 0.8957, 0.4208], ["O", 0.7459, 0.7212, 0.5112], ["Ti", 0.5336, 0.4579, 0.9596], ["O", 0.4984, 0.8624, 0.0551], ["Ti", 0.4997, 0.6851, 0.3605], ["La", 0.0444, 0.1465, 0.6634], ["O", 0.8953, 0.8771, 0.9347], ["O", 0.6681, 0.0015, 0.5037], ["O", 0.1443, 0.7164, 0.7907], ["O", 0.6848, 0.0093, 0.8567], ["O", 0.5856, 0.7123, 0.7524], ["Ti", 0.4688, 0.2098, 0.1114], ["O", 0.9396, 0.4656, 0.4523], ["Ti", 0.4766, 0.5127, 0.581], ["O", 0.2873, 0.2038, 0.124], ["O", 0.2513, 0.2751, 0.808], ["Ti", 0.9621, 0.2264, 0.0048], ["O", 0.1228, 0.9528, 0.5241], ["O", 0.2377, 0.5051, 0.929], ["O", 0.2213, 0.0098, 0.8973], ["O", 0.4909, 0.2983, 0.2532], ["Ti", 0.8667, 0.7142, 0.0081], ["O", 0.1485, 0.6396, 0.1268], ["O", 0.494, 0.6846, 0.5295], ["O", 0.4936, 0.6145, 0.9735], ["O", 0.4636, 0.9215, 0.5906], ["Ti", 0.053, 0.9679, 0.9349], ["O", 0.372, 0.5954, 0.6981], ["O", 0.5517, 0.8299, 0.31], ["O", 0.0834, 0.9343, 0.2477], ["La", 0.8425, 0.6182, 0.339], ["O", 0.6245, 0.4407, 0.1131], ["O", 0.0538, 0.0847, 0.0697], ["La", 0.8035, 0.272, 0.4696], ["O", 0.2408, 0.4357, 0.21], ["O", 0.6031, 0.241, 0.5133], ["Ti", 0.7917, 0.3789, 0.7708], ["O", 0.6921, 0.462, 0.9005], ["O", 0.6014, 0.2281, 0.0067], ["O", 0.2559, 0.0686, 0.6657], ["O", 0.092, 0.831, 0.024], ["O", 0.0412, 0.9347, 0.7607], ["O", 0.474, 0.483, 0.4109], ["Ti", 0.5933, 0.1443, 0.8613], ["O", 0.2764, 0.8088, 0.6097], ["O", 0.0076, 0.7123, 0.6122], ["O", 0.3609, 0.3882, 0.6043], ["O", 0.6906, 0.2513, 0.7747], ["O", 0.7128, 0.7299, 0.965], ["Ti", 0.5895, 0.4379, 0.2806], ["Ti", 0.1868, 0.0752, 0.1775], ["Ti", 0.5545, 0.7563, 0.9279], ["Ti", 0.0597, 0.7821, 0.1896], ["O", 0.9829, 0.6315, 0.9172], ["O", 0.4846, 0.1382, 0.7238], ["Ti", 0.7883, 0.9026, 0.5423], ["Ti", 0.7825, 0.4168, 0.0463], ["O", 0.7879, 0.8238, 0.7076], ["Ti", 0.5396, 0.1045, 0.56], ["O", 0.2977, 0.9536, 0.1297], ["Ti", 0.176, 0.6666, 0.9593], ["O", 0.3371, 0.9186, 0.3637], ["O", 0.107, 0.4871, 0.6966], ["Ti", 0.0088, 0.6093, 0.7471], ["O", 0.3961, 0.1161, 0.4787], ["O", 0.3495, 0.6708, 0.2874], ["Ti", 0.1163, 0.8238, 0.6608], ["O", 0.2006, 0.5028, 0.4323], ["O", 0.8539, 0.2765, 0.1159], ["O", 0.887, 0.3533, 0.9051], ["O", 0.4105, 0.3632, 0.035], ["O", 0.8428, 0.5623, 0.7255], ["O", 0.4398, 0.8578, 0.8259], ["Ti", 0.4458, 0.923, 0.2244], ["O", 0.501, 0.0702, 0.2041], ["O", 0.4598, 0.4114, 0.8159], ["O", 0.3017, 0.7597, 0.9692], ["Ti", 0.356, 0.9211, 0.968], ["Ti", 0.3107, 0.4408, 0.7608], ["La", 0.315, 0.3015, 0.3984], ["O", 0.8953, 0.3182, 0.6557], ["O", 0.9449, 0.1059, 0.874], ["O", 0.6386, 0.5023, 0.625], ["O", 0.9568, 0.1343, 0.4479], ["O", 0.1308, 0.2921, 0.5265], ["O", 0.0712, 0.6841, 0.3273], ["Ti", 0.2427, 0.3775, 0.0568]]}, "structure_after_r2scan": {"lattice_angstrom": [[11.355, 0.067, 0.285], [0.067, 10.781, 0.045], [0.285, 0.045, 11.105]], "sites_fractional": [["O", 0.6252, 0.5983, 0.2911], ["Ti", 0.0413, 0.0079, 0.4002], ["Ti", 0.7199, 0.655, 0.658], ["Ti", 0.3248, 0.1271, 0.7972], ["O", 0.7361, 0.3912, 0.3312], ["O", 0.0877, 0.3291, 0.036], ["O", 0.4306, 0.0863, 0.9324], ["Ti", 0.2049, 0.5881, 0.2863], ["Ti", 0.3178, 0.9648, 0.5147], ["Ti", 0.8279, 0.96, 0.8026], ["O", 0.8949, 0.7659, 0.1715], ["O", 0.1711, 0.1261, 0.3219], ["Ti", 0.0698, 0.4448, 0.5309], ["Ti", 0.4378, 0.7776, 0.6718], ["O", 0.8397, 0.5519, 0.106], ["O", 0.8616, 0.0353, 0.6531], ["O", 0.9115, 0.9022, 0.431], ["O", 0.752, 0.7293, 0.5121], ["Ti", 0.5378, 0.4489, 0.9653], ["O", 0.4907, 0.8573, 0.049], ["Ti", 0.4926, 0.6762, 0.3559], ["La", 0.0494, 0.1491, 0.6641], ["O", 0.8947, 0.8857, 0.9393], ["O", 0.6833, 0.0197, 0.5104], ["O", 0.1411, 0.7089, 0.7895], ["O", 0.6811, 0.0117, 0.8569], ["O", 0.5912, 0.7164, 0.7462], ["Ti", 0.4577, 0.214, 0.1089], ["O", 0.9361, 0.4609, 0.4496], ["Ti", 0.4846, 0.5102, 0.581], ["O", 0.2828, 0.2039, 0.1097], ["O", 0.258, 0.2768, 0.8178], ["Ti", 0.9656, 0.2301, 0.0059], ["O", 0.1306, 0.9556, 0.5257], ["O", 0.2394, 0.5032, 0.927], ["O", 0.2234, 0.0087, 0.8965], ["O", 0.4833, 0.295, 0.2513], ["Ti", 0.8618, 0.7196, 0.0122], ["O", 0.1503, 0.6387, 0.1265], ["O", 0.4926, 0.6824, 0.5235], ["O", 0.5004, 0.6124, 0.9681], ["O", 0.4676, 0.9208, 0.5804], ["Ti", 0.0527, 0.9698, 0.9322], ["O", 0.3875, 0.5966, 0.7065], ["O", 0.5437, 0.8228, 0.2974], ["O", 0.0778, 0.9364, 0.2455], ["La", 0.8368, 0.6064, 0.3346], ["O", 0.6251, 0.4352, 0.1175], ["O", 0.0546, 0.0866, 0.067], ["La", 0.7944, 0.2608, 0.4884], ["O", 0.229, 0.4282, 0.2209], ["O", 0.5891, 0.2511, 0.5069], ["Ti", 0.802, 0.3811, 0.7751], ["O", 0.6956, 0.4587, 0.9037], ["O", 0.5838, 0.2397, 0.9937], ["O", 0.2613, 0.0752, 0.6629], ["O", 0.0863, 0.8288, 0.0211], ["O", 0.0491, 0.9353, 0.7618], ["O", 0.4721, 0.4776, 0.4128], ["Ti", 0.5901, 0.1513, 0.849], ["O", 0.2835, 0.8111, 0.6182], ["O", 0.0131, 0.7142, 0.6135], ["O", 0.3659, 0.3897, 0.6134], ["O", 0.6951, 0.2537, 0.7643], ["O", 0.7134, 0.7341, 0.9632], ["Ti", 0.5928, 0.4242, 0.2867], ["Ti", 0.1828, 0.0725, 0.1719], ["Ti", 0.5608, 0.7569, 0.9218], ["Ti", 0.0524, 0.7809, 0.1887], ["O", 0.9729, 0.6339, 0.9199], ["O", 0.4871, 0.1374, 0.7171], ["Ti", 0.7977, 0.908, 0.5482], ["Ti", 0.7798, 0.4163, 0.0471], ["O", 0.7954, 0.8241, 0.7118], ["Ti", 0.5373, 0.1053, 0.5527], ["O", 0.292, 0.9469, 0.1287], ["Ti", 0.1747, 0.6678, 0.9561], ["O", 0.3327, 0.9121, 0.3636], ["O", 0.0868, 0.4808, 0.6972], ["Ti", 0.0032, 0.6111, 0.75], ["O", 0.399, 0.1147, 0.4712], ["O", 0.3481, 0.6623, 0.2839], ["Ti", 0.122, 0.8223, 0.66], ["O", 0.1937, 0.5132, 0.4398], ["O", 0.847, 0.2706, 0.1112], ["O", 0.8927, 0.3574, 0.9047], ["O", 0.4047, 0.3792, 0.0485], ["O", 0.8413, 0.5599, 0.7258], ["O", 0.4438, 0.8597, 0.8218], ["Ti", 0.4361, 0.9161, 0.2195], ["O", 0.4885, 0.0665, 0.1941], ["O", 0.4716, 0.3993, 0.8219], ["O", 0.2976, 0.7579, 0.9593], ["Ti", 0.3571, 0.9212, 0.9646], ["Ti", 0.3284, 0.4378, 0.7748], ["La", 0.3161, 0.3088, 0.4087], ["O", 0.9019, 0.3188, 0.6556], ["O", 0.9522, 0.1118, 0.8752], ["O", 0.6436, 0.5057, 0.6147], ["O", 0.9652, 0.1414, 0.4532], ["O", 0.1349, 0.2948, 0.5268], ["O", 0.0629, 0.6819, 0.3252], ["Ti", 0.2367, 0.3776, 0.0642]]}, "run_times": ["r²SCAN and HSE06 on the channel's crystal in our DFT code (4 atoms): 11 s on 16 vCPUs (Intel Xeon).", "melt and quench of the insulator on the channel with PET-MAD, 10 runs (286 atoms): 755 to 1,679 s each on 16 vCPUs (AMD EPYC, Intel Xeon).", "r²SCAN relaxation of the stack in our DFT code, 10 runs (376 atoms): 482 to 861 s each on 16 vCPUs (AMD EPYC, Intel Xeon).", "melt, quench and vibrations of the glass with PET-MAD, on its energy's gradient, 6 runs (103 atoms): 3,712 to 4,238 s each on 4 vCPUs (AMD EPYC).", "r²SCAN relaxation of the glass in our DFT code, 6 runs (103 atoms): 164 to 595 s each on 16 vCPUs (AMD EPYC, Intel Xeon).", "levels of the glass in our DFT code, once with HSE06 and twice with dielectric-dependent PBE0, 6 runs (103 atoms): 295 to 743 s each on 16 vCPUs (AMD EPYC, Intel Xeon)."]}